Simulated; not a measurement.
{"formula": "Cs3KZn2H8", "space_group": "P-3m1", "property": "Bader charges", "method": {"name": "r²SCAN, with Bader's analysis of the density", "program": "our DFT code", "known_error": "In our tests on over 100 crystals, our DFT code's and VASP's mean charges of an element differed by 0.01 e in the median, and by about 0.3 e at most, in perchlorates, where our DFT code's match a calculation with all the electrons."}, "notes": ["A Bader charge is not an oxidation state: in a salt it's usually smaller, and in an alloy it also counts how the atoms share the space.", "Our own script averages the atoms' charges, and gives any maximum of the density on a bond between two like atoms of a non-metal or metalloid to those atoms.", "The remaining notes are on the crystal's structure and ground state.", "The gap in r²SCAN is typically 20 to 30% too narrow, by our tests."], "structure": {"cell": {"a": 6.314, "c": 8.366}, "sites": [["Cs", "1a", 0, 0, 0], ["Cs", "2d", "1/3", "2/3", 0.3089], ["K", "1b", 0, 0, 0.5], ["Zn", "2d", "1/3", "2/3", 0.7586], ["H", "2d", "1/3", "2/3", 0.9519], ["H", "6i", 0.192, 0.808, 0.6863]], "relaxed_in": "r²SCAN", "starting_structure": "a calculated one from the Alexandria database"}, "values": {"mean_charges_e": {"Cs": 0.81, "K": 0.79, "Zn": 0.63, "H": -0.56}, "mean_basin_volumes_Å3": {"Cs": 40.0, "K": 21.6, "Zn": 17.6, "H": 14.0}}, "ground_state": {"method": "r²SCAN", "program": "our DFT code", "energy_above_hull_meV_per_atom": 21, "magnetic_order": "none"}, "run_times": {"this_property": ["Our DFT code, r²SCAN single point with Bader charges (14 atoms, 144 k-points): 15 s on 4 vCPUs (Intel Xeon)."]}}